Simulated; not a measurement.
{"formula": "C12H12BrP", "space_group": "C2/m", "property": "Bader charges", "method": {"name": "r²SCAN+rVV10, with Bader's analysis of the density", "program": "our DFT code", "known_error": "In our tests on over 100 crystals, our DFT code's and VASP's mean charges of an element differed by 0.01 e in the median, and by about 0.3 e at most, in perchlorates, where our DFT code's match a calculation with all the electrons."}, "notes": ["Sites are numbered by element in the order of the structure's list, and are given only where an element's atoms differ by 0.05 e or more.", "A Bader charge is not an oxidation state: in a salt it's usually smaller, and in an alloy it also counts how the atoms share the space.", "Our own script averages the atoms' charges, and gives any maximum of the density on a bond between two like atoms of a non-metal or metalloid to those atoms.", "The remaining notes are on the crystal's structure and ground state.", "In a crystal of molecules, the gap in r²SCAN+rVV10 was typically 35 to 45% narrower than by G₀W₀ in our tests."], "values": {"mean_charges_e": {"C": -0.15, "H": -0.01, "P": 2.69, "Br": -0.72}, "charges_of_unlike_sites_e": {"C1": -0.06, "C2": -0.74, "C3": -0.73, "C4": -0.03, "C5": -0.04, "C6": -0.04, "C7": -0.03, "C8": -0.03, "H1": 0.06, "H2": 0.05, "H3": 0.08, "H4": 0.09, "H5": 0.06, "H6": -0.45, "H7": 0.09}, "mean_basin_volumes_Å3": {"C": 11.8, "H": 6.9, "P": 7.5, "Br": 41.6}}, "structure": {"cell": {"a": 16.668, "b": 7.392, "c": 9.522, "beta": 105.47}, "sites": [["C", "4i", 0.0755, 0, 0.2674], ["C", "4i", 0.0766, 0, 0.6666], ["C", "4i", 0.2591, 0, 0.7875], ["C", "4i", 0.3913, 0, 0.036], ["C", "8j", 0.038, 0.1637, 0.2851], ["C", "8j", 0.0382, 0.1644, 0.6816], ["C", "8j", 0.1421, 0.3367, 0.0256], ["C", "8j", 0.2085, 0.3357, 0.15], ["H", "4i", 0.136, 0, 0.245], ["H", "4i", 0.4437, 0, 0.1322], ["H", "8j", 0.0693, 0.2903, 0.2771], ["H", "8j", 0.0673, 0.2909, 0.6639], ["H", "8j", 0.1159, 0.21, 0.9768], ["H", "8j", 0.1797, 0.1615, 0.5494], ["H", "8j", 0.2348, 0.2093, 0.2], ["P", "4i", 0.1752, 0, 0.6251], ["Br", "4i", 0.3228, 0, 0.4513]], "relaxed_in": "r²SCAN+rVV10", "starting_structure": "a measured one from the Crystallography Open Database"}, "ground_state": {"method": "r²SCAN+rVV10", "program": "our DFT code", "energy_above_hull_meV_per_atom": 174, "magnetic_order": "none"}, "notes_on_the_results": {"notes": ["The basins leave out 3% of the cell, where the density is under 0.001 electrons per bohr³."]}, "run_times": {"this_property": ["Our DFT code, r²SCAN+rVV10 single point with Bader charges (52 atoms, 72 k-points): 22 s on 16 vCPUs (AMD EPYC)."]}}